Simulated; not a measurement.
{"formula": "CaLa2N", "space_group": "R3m", "property": "relaxed structure and formation energy", "method": {"name": "r²SCAN+rVV10", "program": "dft", "known_error": "On compounds with a large volume per atom in our tests, it missed measured formation enthalpies by 0.06 eV per atom and volumes by 1.7% on average. Its competing phases and elements may have used any of our builds. Put on one zero, their energies agreed within 0.13 meV per atom in nine of ten, but about one magnetic run in fifty ended in another state."}, "notes": ["A learned potential took the relaxation's first steps, and DFT finished it. No distortion of lower symmetry was looked for, except any that an order of spins or orbitals brings, so the crystal may be unstable against one.", "The hull is built from a list of measured and predicted phases of these elements, in the same method. Most of those were relaxed by a learned potential and then loosely by DFT, which in a few left the potential's cell as it was.", "The states at the Fermi level are averaged over about 0.1 eV.", "A label such as La1 counts that element's sites, in the structure's order.", "The formation energy is relative to fcc Ca, double hcp La and N₂ molecules.", "r²SCAN+rVV10 can give a metal moments that are too large, or that the real one lacks, and can choose the wrong order."], "values": {"formation_energy_eV_per_atom": -0.769, "energy_above_hull_meV_per_atom": 40, "cohesive_energy_eV_per_atom": 4.64, "band_gap_eV": 0.0, "states_at_fermi_level_per_eV_per_atom": 0.3, "unenhanced_sommerfeld_coefficient_mJ_per_K2_per_mol_of_atoms": 0.71, "density_g_per_cm3": 4.61, "volume_Å3_per_atom": 29.88, "magnetic_order": "ferromagnetic", "kind_of_order_is_decided_in_this_method": true, "net_moment_μB_per_formula_unit": 0.91, "dimensions_of_bonding": 3, "is_polar": true, "nearest_neighbours_Å": {"La–N": 2.58, "Ca–Ca": 3.76}, "neighbours": {"Ca": "6 Ca at 3.76 Å and 6 La (3 at 4.09 and 3 at 4.11 Å) [anticuboctahedron]", "La1": "3 N at 2.59 Å, 9 La (3 at 3.55 and 6 at 3.76 Å) and 3 Ca at 4.09 Å", "La2": "3 N at 2.58 Å, 9 La (3 at 3.55 and 6 at 3.76 Å) and 3 Ca at 4.11 Å", "N": "6 La (3 at 2.58 and 3 at 2.59 Å) [NLa₆ octahedron, angles 87 to 93°]"}, "lowest_mixture_of_other_formulas": [{"formula": "La4N3", "space_group": "R-3m", "share_of_atoms": 0.583, "formation_energy_eV_per_atom": -1.388, "structure_is_from": "OQMD"}, {"formula": "Ca", "share_of_atoms": 0.25}, {"formula": "La", "share_of_atoms": 0.167}], "energy_above_that_mixture_meV_per_atom": 40}, "structure": {"cell": {"a": 3.759, "c": 29.294}, "sites": [["Ca", "3a", 0, 0, 0], ["La", "3a", 0, 0, 0.2152], ["La", "3a", 0, 0, 0.4526], ["N", "3a", 0, 0, 0.8337]], "relaxed_in": "r²SCAN+rVV10", "before_relaxation": {"source": "a calculated one from the Alexandria database", "space_group": "R3m", "cell": {"a": 3.726, "c": 29.941}, "sites": [["Ca", "3a", 0, 0, 0], ["La", "3a", 0, 0, 0.214], ["La", "3a", 0, 0, 0.4537], ["N", "3a", 0, 0, 0.8345]]}}, "notes_on_the_results": {"notes": ["Through its 3 N, each La shares edges with 3 La, and corners with 9 La (La–N–La 93 to 180°). That count leaves out Ca.", "Another structure of this formula, one from Alexandria in space group P-3m1, lies 1 meV per atom below the crystal, which counts as a tie, and has nearly the same volume."]}, "run_times": {"relaxation_and_ground_state": ["The learned potential PET-MAD, first guess at the structure, which DFT may not use (4 atoms): 12 s on 4 vCPUs (Intel Xeon).", "r²SCAN+rVV10 single point, 5 runs (4 atoms): from 5 s (432 k-points, light settings) to 20 s (432 k-points, spin-polarised, light settings) on 4 vCPUs (AMD EPYC), summing to 63 s.", "r²SCAN+rVV10 single point, 6 runs (spin-polarised): from 9 s (8 atoms, 256 k-points, light settings) to 3.2 min (16 atoms, 400 k-points, light settings) on 16 vCPUs, summing to 4.5 min.", "r²SCAN+rVV10 relaxation, 4 runs (4 atoms): from 10 s (2,000 k-points, 4 steps) to 29 s (2,646 k-points, spin-polarised, 3 steps) on 16 vCPUs, summing to 77 s.", "r²SCAN+rVV10 relaxation (4 atoms, 432 k-points, 5 steps): 13 s on 4 vCPUs (AMD EPYC).", "r²SCAN+rVV10 single point with band energies (4 atoms, 2,646 k-points, bands at 208 k-points, spin-polarised): 55 s on 16 vCPUs (Intel Xeon).", "Together these used 1.9 vCPU-hours."]}}